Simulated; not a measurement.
{"material": "amorphous SiO₂/largely crystalline HfO₂ with an oxide layer of 75% Lu and 25% Be", "family": "dipole layers between amorphous silica and largely crystalline hafnia", "design": {"dopant": "Lu", "codopant": "Be", "share": 25}, "added_cations_1e14_per_cm2": {"Be": 1.81, "Lu": 5.44}, "method": "Learned potentials made this structure. NEP89 quenched the two films, and PET-MAD relaxed them, and then, with every mass set to 25 u, melted the middle of the stack at 5000 K, held it at 3200 K for 4.5 ps, cooled it to 1400 K in 9 ps and then to 100 K, and relaxed it. r²SCAN at 500 eV (PAW, Γ point, dipole correction) then relaxed it for up to 12 steps, towards 0.12 eV/Å. Atoms tagged 0 stayed where the potentials put them, and those tagged 2 moved as one body. The undoped stacks' and crystalline oxides' values were calculated beforehand in the DFT code, with the same PAW files. A threshold shift is the vacuum step of a blank, which is the same stack with a layer of HfO₂, less this stack's.", "check_against_measurements": "This method missed its check: for six elements, differences between mean shifts were 0.32 V off, where 0.25 was allowed and predicting no change gives 0.44. That supports a large change's direction, and not its size. The other quantities are unchecked. No measured shift was compared for Be. No measured shift was compared for Lu.", "limits": "There is no silicon channel, gate metal or fixed charge, and the layer was put at the interface by hand. The potentials have no explicit long-range electrostatics. PET-MAD's energies favour large dipoles more than r²SCAN's do, so it probably exaggerates differences between layers. The slab's free faces can set its gap. The melt's height is fixed by an assumed volume for each oxide, which the added thickness mostly repeats.", "note": "This is one small glass. Its step scatters from glass to glass by 0.6 to 1.2 V, depending on the layer, so only the mean of many is a prediction. A state's shares are as the DFT code divides it among the atoms, and another division would give other shares.", "zero_of_the_shifts": "The blank only adds HfO₂ to HfO₂, which should shift nothing, yet its vacuum step lies 0.26 ± 0.05 V from that of the stack with no layer, for an unknown cause. So the zero of these shifts is unsure by about that much, and those from the blank were mostly more negative than the measured ones. This layer's mean shift is negative from the blank and positive from the stack with no layer, so the calculation doesn't show which way it moves a threshold.", "threshold_shift_of_all_cells_V": {"mean": -0.246, "standard_error": 0.077, "cells": 128, "mean_from_the_stack_with_no_layer": 0.019}, "r2SCAN": {"vacuum_step_hafnia_less_silica_eV": -1.952, "slab_gap_eV": 4.345, "highest_filled_state_shares": {"O": 0.92, "Si": 0.01, "Hf": 0.02, "Lu": 0.04, "Be": 0.01}, "lowest_empty_state_shares": {"O": 0.4, "Si": 0.0, "Hf": 0.6, "Lu": 0.0, "Be": 0.0}, "threshold_shift_V": 0.091, "largest_force_left_eV_per_angstrom": 0.114, "dopants": {"Be": {"effective_coordination_number": 2.85, "oxygen_bond_angstrom": 1.534, "share_of_its_oxygens_on_Si": 1.0, "share_of_its_oxygens_on_Hf": 0.17}, "Lu": {"effective_coordination_number": 5.05, "oxygen_bond_angstrom": 2.207, "share_of_its_oxygens_on_Si": 0.5, "share_of_its_oxygens_on_Hf": 0.54}}, "Si_O_Si_bridges": 40, "oxygens_on_one_Si": 16, "O_O_bonds": 0}, "structure_from_the_learned_potentials": {"cell_angstrom": [10.5, 10.5, 29.0], "elements": "O O O O Si O Si O O O O O Si O O Si Si Si O Si Si O O O Si O Si O O Si O O O Si O O O O O Si Si O O Si O O O O O Si Si O O O O O O Si Si O Si O O O Si Si O O Si O O Si O Hf Hf O O O O O O O O O O O O Hf O O Hf Hf O O O Hf Hf O O Hf O Hf Hf O Hf Hf Hf Hf O O Hf O Hf O O O O O O O O O O Hf O O O O Hf Hf Hf Hf O O O O Hf O Hf O O Hf O O O O O O O Lu O Lu Lu O Be Lu O Lu Lu Be O O O", "tags": "0100111100100001010001101111000100100000111011001000101111110001101011012121122222111221122212221112111211211122221211112111212221121222222121111111111111111111111", "positions_angstrom": [[7.958, 3.794, 7.828], [6.116, 8.533, 10.255], [5.118, 6.359, 5.528], [9.864, 5.05, 6.277], [2.928, 9.591, 9.83], [1.24, 2.985, 10.222], [4.355, 3.687, 10.273], [6.268, 1.145, 13.202], [9.252, 0.925, 7.979], [0.346, 1.408, 5.846], [3.742, 2.443, 11.128], [6.62, 9.999, 7.842], [1.799, 3.466, 8.79], [5.679, 4.941, 7.617], [5.818, 0.955, 5.669], [2.306, 9.153, 14.796], [1.825, 1.175, 6.524], [6.274, 8.153, 11.815], [1.164, 7.209, 6.735], [4.845, 2.131, 6.22], [5.746, 4.946, 5.984], [5.963, 3.592, 9.866], [7.963, 2.959, 14.281], [1.703, 10.051, 6.53], [2.165, 1.929, 11.124], [4.303, 5.557, 13.748], [10.264, 6.436, 12.304], [0.95, 5.313, 12.631], [5.318, 7.782, 7.858], [0.31, 5.913, 7.309], [3.46, 8.271, 6.183], [1.543, 2.129, 12.606], [8.858, 8.914, 9.008], [5.643, 9.071, 8.791], [3.066, 8.577, 11.046], [2.117, 8.838, 8.608], [7.311, 4.863, 5.519], [4.976, 3.59, 5.468], [1.847, 2.175, 7.812], [2.095, 8.552, 7.01], [9.222, 7.381, 9.608], [1.182, 10.168, 14.147], [7.73, 0.38, 10.374], [9.296, 1.217, 6.35], [7.637, 8.562, 12.533], [3.37, 3.889, 9.02], [4.357, 10.012, 9.109], [9.771, 6.56, 8.334], [7.925, 6.608, 10.125], [6.4, 3.652, 8.301], [5.002, 7.804, 6.258], [8.697, 2.614, 5.774], [10.291, 7.271, 10.884], [8.28, 0.032, 5.8], [10.049, 0.611, 10.371], [9.25, 9.876, 15.218], [4.287, 4.999, 11.219], [8.943, 0.009, 9.271], [8.862, 0.889, 11.466], [5.072, 8.753, 12.733], [6.719, 10.214, 6.205], [3.318, 1.574, 5.946], [5.481, 2.404, 7.73], [9.383, 0.203, 12.819], [10.149, 0.266, 14.263], [8.514, 4.124, 6.332], [2.256, 0.47, 10.415], [6.064, 8.851, 5.58], [7.04, 2.536, 13.021], [6.304, 6.41, 12.078], [1.253, 4.799, 8.041], [5.22, 5.189, 12.522], [6.298, 2.588, 21.709], [8.872, 9.579, 19.284], [7.762, 2.585, 23.101], [4.942, 9.646, 17.806], [2.25, 5.93, 18.001], [1.044, 6.088, 21.712], [1.045, 9.592, 21.708], [1.047, 2.591, 21.718], [9.02, 9.601, 21.511], [3.808, 7.842, 23.467], [10.177, 0.994, 19.856], [7.712, 0.857, 19.592], [7.585, 4.514, 19.417], [6.615, 4.333, 23.531], [3.772, 9.602, 21.512], [0.985, 7.762, 17.937], [8.935, 5.408, 12.304], [3.807, 4.34, 23.478], [5.184, 7.836, 22.002], [7.767, 6.085, 23.1], [10.232, 7.333, 13.635], [1.37, 7.84, 23.52], [9.023, 2.589, 21.519], [5.178, 0.838, 22.001], [6.112, 4.286, 18.08], [4.583, 4.367, 19.781], [7.616, 9.766, 17.719], [10.429, 0.841, 22.003], [5.004, 0.85, 19.846], [3.823, 9.591, 19.438], [0.933, 1.108, 18.136], [6.62, 7.836, 23.527], [3.755, 6.277, 19.3], [6.293, 0.806, 17.994], [7.767, 9.589, 23.097], [3.627, 2.457, 19.397], [1.837, 0.916, 16.482], [9.964, 2.654, 17.613], [2.517, 6.088, 23.097], [6.294, 9.587, 21.712], [2.515, 2.589, 23.106], [9.054, 4.34, 23.474], [4.915, 2.606, 17.886], [1.363, 0.838, 23.53], [6.508, 8.513, 15.361], [10.407, 1.83, 14.66], [4.969, 7.862, 19.886], [2.508, 8.096, 19.199], [9.054, 0.837, 23.476], [1.838, 8.287, 16.103], [10.152, 6.226, 17.679], [9.051, 6.071, 19.405], [6.612, 0.838, 23.526], [1.97, 2.979, 18.482], [3.805, 0.841, 23.474], [1.366, 4.342, 23.532], [10.432, 7.841, 21.999], [8.815, 2.622, 19.423], [5.64, 10.178, 14.547], [10.431, 4.337, 22.006], [10.277, 7.768, 19.847], [9.022, 6.091, 21.515], [9.059, 7.842, 23.468], [3.774, 6.086, 21.515], [2.516, 9.592, 23.096], [3.772, 2.593, 21.52], [5.179, 4.334, 22.006], [5.176, 6.116, 17.875], [6.296, 6.084, 21.715], [8.504, 3.373, 16.12], [7.824, 7.648, 19.05], [3.611, 10.201, 14.789], [6.153, 3.852, 12.679], [10.126, 4.301, 19.884], [0.033, 9.633, 18.04], [2.103, 3.98, 15.281], [9.973, 4.446, 15.372], [2.317, 5.853, 14.191], [2.5, 0.629, 19.327], [0.98, 4.383, 17.159], [10.107, 3.613, 13.337], [8.359, 2.398, 11.942], [7.76, 5.947, 11.439], [2.193, 1.86, 14.722], [2.704, 8.011, 13.69], [6.32, 8.033, 17.524], [8.458, 8.19, 14.391], [3.56, 8.45, 12.435], [7.271, 4.842, 16.539], [7.453, 2.569, 17.768], [6.121, 0.86, 15.973]]}, "structure_after_r2SCAN": {"cell_angstrom": [10.5, 10.5, 29.0], "elements": "O O O O Si O Si O O O O O Si O O Si Si Si O Si Si O O O Si O Si O O Si O O O Si O O O O O Si Si O O Si O O O O O Si Si O O O O O O Si Si O Si O O O Si Si O O Si O O Si O Hf Hf O O O O O O O O O O O O Hf O O Hf Hf O O O Hf Hf O O Hf O Hf Hf O Hf Hf Hf Hf O O Hf O Hf O O O O O O O O O O Hf O O O O Hf Hf Hf Hf O O O O Hf O Hf O O Hf O O O O O O O Lu O Lu Lu O Be Lu O Lu Lu Be O O O", "tags": "0100111100100001010001101111000100100000111011001000101111110001101011012121122222111221122212221112111211211122221211112111212221121222222121111111111111111111111", "positions_angstrom": [[7.958, 3.794, 7.828], [6.19, 8.591, 10.234], [5.118, 6.359, 5.528], [9.864, 5.05, 6.277], [2.932, 9.602, 9.826], [1.224, 2.984, 10.206], [4.36, 3.737, 10.26], [6.398, 1.329, 12.956], [9.252, 0.925, 7.979], [0.346, 1.408, 5.846], [3.738, 2.531, 11.168], [6.62, 9.999, 7.842], [1.799, 3.466, 8.79], [5.679, 4.941, 7.617], [5.818, 0.955, 5.669], [2.393, 9.496, 14.655], [1.825, 1.175, 6.524], [6.354, 8.289, 11.803], [1.164, 7.209, 6.735], [4.845, 2.131, 6.22], [5.746, 4.946, 5.984], [5.961, 3.592, 9.864], [8.042, 3.158, 14.091], [1.703, 10.051, 6.53], [2.176, 1.974, 11.119], [4.293, 5.7, 13.647], [10.28, 6.559, 12.233], [0.972, 5.423, 12.436], [5.318, 7.782, 7.858], [0.31, 5.913, 7.309], [3.46, 8.271, 6.183], [1.522, 2.283, 12.571], [8.858, 8.914, 9.008], [5.643, 9.071, 8.791], [3.106, 8.582, 11.034], [2.117, 8.838, 8.608], [7.311, 4.863, 5.519], [4.976, 3.59, 5.468], [1.847, 2.175, 7.812], [2.095, 8.552, 7.01], [9.202, 7.394, 9.576], [1.238, 10.441, 13.988], [7.739, 0.46, 10.339], [9.296, 1.217, 6.35], [7.757, 8.606, 12.495], [3.369, 3.88, 9.01], [4.357, 10.012, 9.109], [9.771, 6.56, 8.334], [7.921, 6.597, 10.08], [6.4, 3.652, 8.301], [5.002, 7.804, 6.258], [8.697, 2.614, 5.774], [10.282, 7.383, 10.829], [8.28, 0.032, 5.8], [10.073, 0.589, 10.358], [9.405, 9.937, 15.135], [4.302, 5.108, 11.123], [8.948, 0.006, 9.266], [8.878, 1.018, 11.392], [5.168, 8.981, 12.674], [6.719, 10.214, 6.205], [3.318, 1.574, 5.946], [5.481, 2.404, 7.73], [9.338, 0.469, 12.824], [10.194, 0.468, 14.214], [8.514, 4.124, 6.332], [2.297, 0.496, 10.452], [6.064, 8.851, 5.58], [7.133, 2.739, 12.82], [6.304, 6.563, 12.053], [1.253, 4.799, 8.041], [5.221, 5.342, 12.426], [6.244, 3.229, 21.439], [8.818, 10.216, 19.045], [7.708, 3.227, 22.832], [4.853, 10.278, 17.551], [2.141, 6.488, 17.844], [0.99, 6.73, 21.442], [0.991, 10.234, 21.439], [0.993, 3.233, 21.449], [8.966, 10.243, 21.241], [3.754, 8.483, 23.198], [10.112, 1.617, 19.612], [7.645, 1.495, 19.358], [7.524, 5.162, 19.075], [6.561, 4.975, 23.261], [3.718, 10.244, 21.243], [0.917, 8.345, 17.735], [8.94, 5.566, 12.308], [3.753, 4.981, 23.209], [5.13, 8.478, 21.732], [7.713, 6.726, 22.831], [10.382, 7.459, 13.564], [1.316, 8.482, 23.251], [8.969, 3.23, 21.25], [5.124, 1.48, 21.731], [6.042, 4.903, 17.733], [4.551, 4.986, 19.513], [7.547, 10.387, 17.513], [10.375, 1.483, 21.734], [4.946, 1.487, 19.568], [3.721, 10.231, 19.173], [0.898, 1.687, 17.932], [6.566, 8.478, 23.257], [3.699, 6.893, 19.046], [6.221, 1.415, 17.738], [7.713, 10.231, 22.828], [3.583, 3.09, 19.131], [1.999, 1.249, 16.437], [9.902, 3.207, 17.384], [2.463, 6.73, 22.828], [6.24, 10.229, 21.442], [2.461, 3.231, 22.836], [9.0, 4.982, 23.205], [4.84, 3.231, 17.584], [1.309, 1.48, 23.26], [6.578, 8.929, 15.257], [10.443, 2.027, 14.658], [4.924, 8.503, 19.597], [2.457, 8.698, 18.974], [9.0, 1.479, 23.206], [1.905, 8.79, 16.023], [10.038, 6.843, 17.381], [8.985, 6.689, 19.144], [6.558, 1.48, 23.257], [1.913, 3.56, 18.223], [3.751, 1.483, 23.205], [1.312, 4.984, 23.263], [10.378, 8.482, 21.729], [8.741, 3.239, 19.166], [5.703, 10.53, 14.384], [10.377, 4.979, 21.737], [10.237, 8.364, 19.595], [8.968, 6.732, 21.245], [9.005, 8.484, 23.198], [3.72, 6.727, 21.245], [2.462, 10.234, 22.826], [3.718, 3.235, 21.25], [5.125, 4.976, 21.736], [5.094, 6.72, 17.59], [6.242, 6.726, 21.446], [8.442, 3.864, 15.865], [7.772, 8.281, 18.87], [3.669, 10.567, 14.57], [6.19, 4.03, 12.568], [10.073, 4.933, 19.599], [-0.019, 10.241, 17.84], [2.051, 4.314, 15.16], [9.96, 4.831, 15.13], [2.287, 6.1, 13.974], [2.417, 1.278, 19.203], [0.873, 4.942, 16.963], [10.181, 3.73, 13.181], [8.443, 2.596, 11.74], [7.755, 6.049, 11.437], [2.253, 2.169, 14.666], [2.815, 8.266, 13.669], [6.229, 8.644, 17.408], [8.536, 8.236, 14.394], [3.668, 8.638, 12.402], [7.197, 5.37, 16.152], [7.375, 3.17, 17.521], [6.087, 1.37, 15.708]]}, "run_times": ["melt and quench of 2 cells with the learned potential PET-MAD, 64 runs (163 atoms): 2,660 to 5,688 s each on 4 vCPUs (AMD EPYC, Intel Xeon).", "r²SCAN relaxation, 128 runs (163 atoms): 134 to 571 s each on 16 vCPUs (AMD EPYC, Intel Xeon).", "HSE06 single point, 4 runs (163 atoms): 427 to 854 s each on 16 vCPUs (AMD EPYC, Intel Xeon)."]}